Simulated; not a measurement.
{"formula": "Sc4AsS3", "space_group": "I4/mmm", "property": "surface energy and work function", "of": {"face": "(1 0 1)", "termination": "half a plane of ScS, with ScS at 1.18 Å and ScAs at 2.36 Å beneath it as cut"}, "method": {"name": "r²SCAN on a slab", "program": "dft", "known_error": "In our r²SCAN tests, work functions were 0.2 eV too low on average and up to 0.7 (37 faces of 16 crystals), and five elements' mean surface energies within 21% of measurement; compounds' are untested."}, "notes": ["The surface stress is rough: in our test on one face of a metal, it went from 0.8 to 1.9 N/m with the mesh and the thickness.", "The cut leaves half of one plane on each side, and a face that ends in a whole plane can have very different values.", "The cut breaks 16.0 Sc–S (2.63 to 2.64 Å) and 3.2 Sc–As (2.64 Å) bonds per nm², for the two new faces together.", "The slab is bare and stoichiometric. A learned potential (PET-OMat) chose its cut and starting positions, from which r²SCAN relaxed it. A reconstruction may have been missed, and no other thickness was tried."], "structure": {"cell": {"a": 5.285, "c": 10.554}, "sites": [["Sc", "4c", 0, 0.5, 0], ["Sc", "4e", 0, 0, 0.2508], ["As", "2a", 0, 0, 0], ["S", "2b", 0, 0, 0.5], ["S", "4d", 0, 0.5, 0.25]], "relaxed_in": "r²SCAN", "starting_structure": "a calculated one from the Alexandria database", "slab": {"atoms": 48, "thickness_A": 14.2, "surface_cell": {"a": 5.28, "b": 11.8, "gamma": 90.0}}}, "values": {"surface_energy_J_per_m2": 0.98, "work_function_eV": 2.73, "tensile_surface_stress_averaged_over_directions_N_per_m": 1.1, "outer_atoms_move_out_from_slab_middle_A": {"Sc": -0.23, "S": 0.1}}, "ground_state": {"method": "r²SCAN", "program": "dft", "energy_above_hull_meV_per_atom": 9, "magnetic_order": "none"}, "notes_on_the_results": {"notes": ["Another cut of this face gives 0.98 J/m², as the mean of its two sides."]}, "run_times": {"this_property": ["The learned potential PET-OMat, first guess at the structure, which DFT may not use (8 atoms): 11 s on 4 vCPUs (AMD EPYC).", "The learned potential PET-OMat, screening and relaxations of candidate slabs, 3 runs (at most 112 atoms): from 26 s (1 face) to 2.0 min (13 faces) on 16 vCPUs (AMD EPYC), summing to 3.1 min.", "r²SCAN relaxation in a fixed cell, 4 runs (cell with vacuum): from 17 s (24 atoms, 49 k-points, 4 steps) to 42 s (48 atoms, 28 k-points, 5 steps) on 16 vCPUs, summing to 2.0 min.", "r²SCAN single point, 6 runs: from 22 s (24 atoms, 121 k-points, cell with vacuum) to 68 s (48 atoms, 55 k-points, cell with vacuum) on 16 vCPUs (AMD EPYC), summing to 3.8 min.", "r²SCAN single point, 2 runs (8 atoms): 37 s (1,573 k-points) and 46 s (1,694 k-points) on 4 vCPUs (AMD EPYC).", "Together these used 2.5 vCPU-hours.", "These runs were for 4 cuts of its faces together."]}}